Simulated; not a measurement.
{"formula": "BaNi2Si2", "space_group": "Cmcm", "property": "surface energy and work function", "of": {"face": "(1 1 0)", "termination": "2 Si, with BaNi2 at 0.44 Å beneath it as cut"}, "method": {"name": "r²SCAN on a slab", "program": "dft", "known_error": "In our r²SCAN tests, work functions were 0.2 eV too low on average and up to 0.7 (37 faces of 16 crystals), and five elements' mean surface energies within 21% of measurement; compounds' are untested."}, "notes": ["Those differ slightly, which adds to the error of any difference between the runs, and can by itself fail a check.", "The slab has no spin, so any moment that Ni would take up at the face is left out.", "The surface stress is rough: in our test on one face of a metal, it went from 0.8 to 1.9 N/m with the mesh and the thickness.", "The slab is bare and stoichiometric. A learned potential (PET-OMat) chose its cut and starting positions, from which r²SCAN relaxed it. A reconstruction may have been missed, and no other thickness was tried."], "structure": {"cell": {"a": 6.45, "b": 5.326, "c": 11.484}, "sites": [["Ba", "4c", 0, 0.2029, 0.25], ["Ni", "8e", 0.204, 0, 0], ["Si", "8f", 0, 0.3113, 0.565]], "relaxed_in": "r²SCAN", "starting_structure": "a measured one from the Crystallography Open Database", "slab": {"atoms": 30, "thickness_A": 12.3, "surface_cell": {"a": 4.18, "b": 11.48, "gamma": 90.0}}}, "values": {"surface_energy_J_per_m2": 1.24, "work_function_eV": 4.19, "tensile_surface_stress_averaged_over_directions_N_per_m": 1.0, "outer_atoms_move_out_from_slab_middle_A": {"Si": -0.01}}, "ground_state": {"method": "r²SCAN", "program": "dft", "energy_above_hull_meV_per_atom": 0, "magnetic_order": "none"}, "notes_on_the_results": {"notes": ["The cut breaks 8.3 Ba–Si (3.35 Å), 8.3 Ni–Si (2.28 Å), 4.2 Ba–Ba (4.18 Å), 4.2 Ni–Ni (2.73 Å) and 4.2 Si–Si (2.50 Å) bonds per nm², besides 8.3 Ba–Si (3.86 Å) contacts, for the two new faces together."]}, "run_times": {"this_property": ["The learned potential PET-OMat, first guess at the structure, which DFT may not use (10 atoms): 10 s on 4 vCPUs (AMD EPYC).", "The learned potential PET-OMat, screening and relaxations of candidate slabs, 3 runs (at most 112 atoms): from 57 s (1 face) to 4.2 min (13 faces) on 16 vCPUs (AMD EPYC), summing to 6.2 min.", "r²SCAN relaxation in a fixed cell, 3 runs (cell with vacuum): from 28 s (20 atoms, 42 k-points, 4 steps) to 71 s (30 atoms, 27 k-points, 5 steps) on 16 vCPUs (AMD EPYC), summing to 2.2 min.", "r²SCAN single point (20 atoms, 99 k-points, cell with vacuum): 56 s on 16 vCPUs (AMD EPYC).", "r²SCAN single point, 5 runs: from 19 s (10 atoms, 1,040 k-points) to 62 s (30 atoms, 65 k-points, cell with vacuum) on 16 vCPUs (AMD EPYC), summing to 3.6 min.", "Together these used 3.5 vCPU-hours.", "These runs were for 3 cuts of its faces together."]}}